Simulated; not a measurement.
{"formula": "Ba2V2Te2O11", "space_group": "P2_1/m", "property": "relaxed structure and ground state", "method": {"name": "MS2", "program": "VASP 6.6.1", "in_general": "The crystal is relaxed with density functional theory in VASP, a plane-wave PAW code, using MS2, a meta-GGA functional, with spin. DFT starts from a learned potential's guess (PET-MAD or PET-OMat) where that lies near the starting structure, and from the starting structure too where the guess goes far. A few collinear magnetic orders are tried wherever a moment survives, and the relaxation keeps the starting symmetry unless such an order lowers it. All this is at 0 K, for perfectly ordered crystals, without zero-point energy, spin–orbit coupling, a Hubbard U or long-range dispersion forces. VASP gives the energies, forces and stresses, and our own optimiser moves the atoms and the cell, with the stress corrected for the finite cutoff. In our tests, runs on one structure settled in states up to 0.17 eV per atom apart, and volumes were up to 8% too small."}, "values": {"volume_Å3_per_atom": 16.27, "density_g_per_cm3": 4.85, "formation_energy_eV_per_atom": -2.254, "band_gap_eV": 3.43, "least_direct_gap_eV": 3.45, "magnetic_order": "none"}, "structure": {"cell": {"a": 7.522, "b": 7.666, "c": 9.612, "beta": 93.83}, "sites": [["Ba", "2e", 0.1308, 0.25, 0.3557], ["Ba", "2e", 0.8646, 0.25, 0.9259], ["V", "2e", 0.3899, 0.25, 0.0776], ["V", "2e", 0.685, 0.25, 0.5108], ["Te", "4f", 0.2899, 0.0353, 0.7402], ["O", "2e", 0.1962, 0.25, 0.6477], ["O", "2e", 0.3401, 0.25, 0.8916], ["O", "2e", 0.4838, 0.25, 0.4321], ["O", "2e", 0.6168, 0.25, 0.1204], ["O", "2e", 0.6792, 0.25, 0.6817], ["O", "4f", 0.0816, 0.5192, 0.8216], ["O", "4f", 0.1943, 0.5672, 0.5525], ["O", "4f", 0.2967, 0.0746, 0.1446]], "relaxed_in": "MS2", "starting_structure": "a measured one from the Crystallography Open Database", "before_relaxation": {"space_group": "P2_1/m", "cell": {"a": 7.508, "b": 7.669, "c": 9.571, "beta": 93.57}, "sites": [["Ba", "2e", 0.128, 0.25, 0.3601], ["Ba", "2e", 0.8707, 0.25, 0.9299], ["V", "2e", 0.3898, 0.25, 0.077], ["V", "2e", 0.6846, 0.25, 0.5144], ["Te", "4f", 0.2884, 0.0362, 0.739], ["O", "2e", 0.1929, 0.25, 0.6481], ["O", "2e", 0.3382, 0.25, 0.8904], ["O", "2e", 0.4839, 0.25, 0.437], ["O", "2e", 0.6163, 0.25, 0.1204], ["O", "2e", 0.6766, 0.25, 0.6842], ["O", "4f", 0.0812, 0.5203, 0.8214], ["O", "4f", 0.1947, 0.5665, 0.5503], ["O", "4f", 0.2966, 0.0747, 0.1442]]}}, "measured": ["Measured at an unlisted temperature: a = 7.508 Å, b = 7.669 Å, c = 9.571 Å and β = 93.57° (Zhang et al., Inorganic Chemistry, 2010; COD 4317374). The relaxed volume is 0.6% larger. In the measured cell, the relaxed fractional coordinates put every atom within 0.06 Å of its measured place."], "notes_on_the_results": {"notes": ["Relaxed Ba₂V₂Te₂O₁₁: space group P2_1/m, 34 atoms in the primitive cell, 16.27 Å³ per atom, 4.85 g/cm³", "Neighbours: Ba1 has 10 O at 2.71 to 3.10 Å. Ba2 has 8 O at 2.65 to 3.01 Å [1 more O at 3.61 Å]. V1 and V2 have 4 O at 1.65 to 1.80 Å [VO₄ tetrahedron, angles 102 to 113°]. Te has 4 O at 1.85 to 2.21 Å. O1 has 2 Te at 1.98 Å (113° apart) and 1 Ba at 2.82 Å. O2 has 1 V at 1.80 Å and 2 Te at 2.21 Å. O3, O4 and O5 have 1 V at 1.65 to 1.73 Å and 1 Ba at 2.65 to 2.73 Å. O6 has 1 Te at 1.85 Å and 3 Ba (1 at 2.85, 1 at 2.87 and 1 at 3.01 Å). O7 has 1 V at 1.80 Å, 1 Te at 2.05 Å (V–O–Te 116°) and 2 Ba at 3.00 and 3.10 Å. O8 has 1 V at 1.67 Å and 2 Ba at 2.80 and 2.83 Å. The shortest Ba–V distance is 3.41 Å.", "Formation energy: −2.254 eV per atom, from bcc Ba (space group Im-3m), bcc V (space group Im-3m), trigonal Te (space group P3_121) and O₂ molecules.", "Magnetism: no moments survive from a start with parallel spins.", "Band gap (MS2): 3.43 eV, indirect, from the zone-boundary point k = (0.5, 0, 0) to the zone-boundary point k = (0.5, 0, −0.5). The least direct gap is 3.45 eV, at a point near k = (0.44, 0, −0.25). Here k is in the reciprocal axes of the conventional cell."]}, "run_times": {"this_calculation": ["The learned potential PET-OMat, first guess at the structure, which DFT may not use (34 atoms): 14 s on 4 vCPUs (Intel Xeon).", "VASP, MS2 single point, 2 runs (34 atoms): 15 min (36 k-points) and 25 min (12 k-points, spin-polarised, light settings) on 16 vCPUs.", "The learned potential PET-OMat, finite-difference Hessian to precondition DFT's relaxation (34 atoms): 17 s on 4 vCPUs (AMD EPYC).", "VASP, MS2 relaxation (34 atoms, 12 k-points, 8 steps): 44 min on 16 vCPUs (AMD EPYC).", "VASP, MS2 single point with band energies (34 atoms, 3×3×3 k-mesh, bands at 95 k-points): 81 min on 16 vCPUs (Intel Xeon).", "Together these used 44 vCPU-hours."]}}